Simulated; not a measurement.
{"formula": "ScZr2Pt2", "space_group": "P4/mbm", "property": "relaxed structure and formation energy", "method": {"name": "r²SCAN", "program": "dft", "known_error": "On alloys and other crystals with few anions or none in our tests, it missed measured formation enthalpies by 0.05 eV per atom and volumes by 1.5% on average. Its competing phases and elements may have used any of our builds. Put on one zero, their energies agreed within 0.13 meV per atom in nine of ten, but about one magnetic run in fifty ended in another state."}, "notes": ["A learned potential took the relaxation's first steps, and DFT finished it. No distortion of lower symmetry was looked for, except any that an order of spins or orbitals brings, so the crystal may be unstable against one.", "The values with spin–orbit coupling rest on a further run, with no atom moved. All the others leave it out.", "The hull is built from a list of measured and predicted phases of these elements, in the same method. Most of those were relaxed by a learned potential and then loosely by DFT, which in a few left the potential's cell as it was.", "In our tests the cohesive energies of 22 transition metals missed by 0.4 eV per atom on average, and a compound carries its elements' errors in proportion.", "The states at the Fermi level are averaged over about 0.1 eV.", "The formation energy is relative to hcp Sc (ferromagnetic in r²SCAN, unlike the real metal; the moments lower that metal by about 40 meV per Sc atom), ω-Zr (lower in r²SCAN than its usual form) and fcc Pt.", "Our list of phases has no other structure of this formula, so none was compared."], "structure": {"cell": {"a": 7.587, "c": 3.45}, "sites": [["Sc", "2a", 0, 0, 0], ["Zr", "4h", 0.1678, 0.6678, 0.5], ["Pt", "4g", 0.3674, 0.8674, 0]], "relaxed_in": "r²SCAN", "before_relaxation": {"source": "a calculated one from the Open Quantum Materials Database", "space_group": "P4/mbm", "cell": {"a": 7.6, "c": 3.458}, "sites": [["Sc", "2a", 0, 0, 0], ["Zr", "4h", 0.1681, 0.6681, 0.5], ["Pt", "4g", 0.3677, 0.8677, 0]]}}, "values": {"formation_energy_eV_per_atom": -0.989, "energy_above_hull_meV_per_atom": 81, "cohesive_energy_eV_per_atom": 6.34, "band_gap_eV": 0.0, "states_at_fermi_level_per_eV_per_atom": 0.77, "unenhanced_sommerfeld_coefficient_mJ_per_K2_per_mol_of_atoms": 1.81, "density_g_per_cm3": 10.33, "volume_Å3_per_atom": 19.86, "magnetic_order": "none", "formation_energy_with_spin_orbit_eV_per_atom": -0.987, "band_gap_with_spin_orbit_eV": 0.0, "states_at_fermi_level_with_spin_orbit_per_eV_per_atom": 0.78, "dimensions_of_bonding": 3, "is_polar": false, "nearest_neighbours_Å": {"Zr–Pt": 2.75, "Sc–Pt": 2.96}, "neighbours": {"Sc": "4 Pt at 2.96 Å, 8 Zr at 3.31 Å and 2 Sc at 3.45 Å", "Zr": "6 Pt (2 at 2.75 and 4 at 2.87 Å), 4 Sc at 3.31 Å and 3 Zr (2 at 3.45 and 1 at 3.60 Å)", "Pt": "6 Zr (2 at 2.75 and 4 at 2.87 Å), 1 Pt at 2.85 Å and 2 Sc at 2.96 Å"}, "lowest_mixture_of_other_formulas": [{"formula": "ScZrPt", "space_group": "Pnma", "share_of_atoms": 0.6, "formation_energy_eV_per_atom": -0.979, "structure_is_from": "our own calculations"}, {"formula": "ZrPt", "space_group": "Cmcm", "share_of_atoms": 0.4, "formation_energy_eV_per_atom": -1.207, "structure_is_from": "the Materials Project"}], "energy_above_that_mixture_meV_per_atom": 81}, "notes_on_the_results": {"notes": ["No lower state came from starting with parallel or opposed spins."]}, "run_times": {"relaxation_and_ground_state": ["The learned potential PET-MAD, first guess at the structure, which DFT may not use (10 atoms): 12 s on 4 vCPUs (Intel Xeon).", "r²SCAN single point, 8 runs (10 atoms): from 12 s (192 k-points, light settings) to 29 s (63 k-points, spin-polarised) on 4 vCPUs (Intel Xeon), summing to 2.8 min.", "r²SCAN single point, 3 runs (20 atoms, spin-polarised, light settings): from 13 s (96 k-points) to 25 s (80 k-points) on 16 vCPUs (Intel Xeon), summing to 52 s.", "r²SCAN relaxation (10 atoms, 192 k-points, 5 steps): 28 s on 4 vCPUs (Intel Xeon).", "r²SCAN single point with band energies (10 atoms, 216 k-points, bands at 138 k-points): 17 s on 16 vCPUs (Intel Xeon).", "r²SCAN single point with density of states (10 atoms, 108 k-points, 864-point k-mesh for the density of states): 25 s on 4 vCPUs (Intel Xeon).", "r²SCAN+SOC single point with density of states (10 atoms, 108 k-points, 864-point k-mesh for the density of states): 22 s on 16 vCPUs (Intel Xeon).", "Together these used 40 vCPU-minutes."]}}